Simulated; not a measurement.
{"formula": "LiMoO2", "space_group": "R-3m", "property": "electric field gradients and quadrupole couplings", "method": {"name": "r²SCAN+U (U = 2.7 eV on Mo)", "program": "dft", "known_error": "In our tests on 74 crystals, none a known magnet or with a U, 83 quadrupole couplings lay typically 10% from the measured ones, but small ones can be far off, and in four salts with nearly degenerate d orbitals Fe's Mössbauer splittings were mostly 1.6 to 3 times too large."}, "notes": ["The gradients are for atoms at rest. Vzz is the tensor's principal value of largest size. A coupling is the size of eQVzz/h, for the isotope's tabulated quadrupole moment Q (Stone, IAEA, INDC(NDS)-0833, 2021).", "The gradients are those of the magnetic state, whose order, uneven filling of the orbitals or slight distortion can give a site a gradient or an asymmetry that the structure's symmetry forbids. Where it makes a site's atoms differ, the largest is given. An NQR line leaves out the hyperfine field of that order, which would split it.", "The remaining notes are on the crystal's structure and ground state.", "The gap in r²SCAN+U may be too narrow, but a U on Mo or W can also open a gap in a crystal that is really a metal.", "r²SCAN+U can choose the wrong magnetic order, or give one to a crystal that really has none."], "caution": "The crystal's structure or ground state is in some doubt; see the notes after the results.", "structure": {"cell": {"a": 3.057, "c": 15.054}, "sites": [["Li", "3a", 0, 0, 0], ["Mo", "3b", 0, 0, 0.5], ["O", "6c", 0, 0, 0.2474]], "relaxed_in": "r²SCAN+U (U = 2.7 eV on Mo)", "starting_structure": "a calculated one from the Materials Project"}, "values": {"sites": {"Li": {"Vzz_1e21_V_per_m2": 0.083, "asymmetry": 0.05, "Vzz_axis": "at 64° to its shortest bond (to O)", "isotope": "7Li", "quadrupole_coupling_size_MHz": 0.08, "highest_NQR_line_MHz": 0.04}, "Mo": {"Vzz_1e21_V_per_m2": 0.99, "asymmetry": 0.49, "isotope": "95Mo", "quadrupole_coupling_size_MHz": 0.529, "highest_NQR_line_MHz": 0.152}, "O": {"Vzz_1e21_V_per_m2": -1.14, "asymmetry": 0.43, "isotope": "17O", "quadrupole_coupling_size_MHz": 0.706, "highest_NQR_line_MHz": 0.205}}}, "ground_state": {"method": "r²SCAN+U", "program": "dft", "energy_above_hull_meV_per_atom": 0, "magnetic_order": "antiferromagnetic"}, "notes_on_the_results": {"notes": ["The remaining notes are on the crystal's structure and ground state.", "The lowest calculated mixture of competing phases rests on the fitted energy of Mo, with which that metal's compounds are usually off by 0.1 eV for each of its atoms, and seldom by over 0.3. Alloys and other metal-rich compounds of Mo are left out in r²SCAN+U, and one of them might lower the mixture.", "In its magnetic order, a distortion strains the crystal by up to 1.1% and shifts atoms by up to 0.08 Å, which is averaged out in the structure that is given.", "A U works against bonds between atoms of Mo or W, and favours moments in their place: in our tests with r²SCAN, it removed the pairs of MoO₂'s measured structure, and took the real La₂Mo₂O₇ from 9 to 67 meV per atom above the hull. Here such atoms have moments and lie near enough to bond, so those moments, the structure and any gap may be false, and the crystal may seem more stable than it is."]}, "run_times": {"this_property": ["r²SCAN+U single point with electric field gradients (16 atoms, 216 k-points, spin-polarised): 19 s on 16 vCPUs (AMD EPYC)."]}}